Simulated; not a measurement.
{"formula": "KYb2F7", "space_group": "Cmmm", "property": "lattice thermal conductivity", "of": {"temperature_K": 300}, "method": {"name": "the phonons' Boltzmann equation by relaxation times, with three-phonon and isotope scattering but none by spins, and wave-like tunnelling between branches, on forces from r²SCAN", "program": "The DFT code and phono3py 4.13, with our own scripts for the force constants", "known_error": "In our tests near 300 K, some in PBEsol, crystals that were too anharmonic for this method or had imaginary modes came out at 0.3 to 4 times the measured value."}, "notes": ["The forces are those of the ferromagnetic state that was calculated, at 0 K. Heat that the spins carry is left out, and so is their scattering of phonons. That scattering would lower the lattice's part, above all where the spins are disordered. In our test at 300 K, MnF₂, MnO and MnTe, and NiO and Fe₂O₃ with a U, came out at 0.7 to 1.4 times their measured conductivities, but Cr₂O₃ at 3.4 times.", "An element's sites are numbered in the order in which the structure lists them.", "Wavevectors q are in the reciprocal axes of the conventional cell. After ≡ comes the shortest equivalent one.", "The values leave out spin–orbit coupling.", "The remaining notes are on the crystal's structure and ground state.", "A real form can lie above another if it is made at high pressure or temperature. DFT can also misrank two forms, as r²SCAN puts rutile above anatase, and hcp Co above bcc.", "r²SCAN binds trivalent Yb too weakly, by about 0.6 eV for each Yb atom beyond its usual error, and divalent YbCl₂ by 0.4, in our tests against measurement. It also puts Yb's filled 4f levels too high, which narrows the gap of a compound of divalent Yb or closes it.", "Beside the open 4f shell of trivalent Ce, Eu or Yb, the gap in r²SCAN usually opens at the 4f levels, and was 4 to 8 times too narrow in our tests on five oxides.", "With spin–orbit coupling a gap in r²SCAN is usually too narrow, so it needn't be nearer the real one than the gap without.", "r²SCAN can choose the wrong magnetic order, or give one to a crystal that really has none."], "caution": "Some of these results are doubtful; see the notes after them.", "values": {"conductivity_W_per_m_K": null}, "structure": {"cell": {"a": 6.891, "b": 11.078, "c": 4.264}, "sites": [["K", "2a", 0, 0, 0], ["Yb", "4j", 0, 0.306, 0.5], ["F", "2c", 0.5, 0, 0.5], ["F", "4i", 0, 0.2907, 0], ["F", "8q", 0.1889, 0.1433, 0.5]], "relaxed_in": "r²SCAN", "starting_structure": "a measured one from the Crystallography Open Database"}, "ground_state": {"method": "r²SCAN", "program": "dft", "energy_above_hull_meV_per_atom": 44, "magnetic_order": "ferromagnetic", "kind_of_order_is_decided_in_this_method": false}, "notes_on_the_results": {"notes": ["The conductivity isn't settled, since the fitted force constants give imaginary phonons, among them one of 75i cm⁻¹ at the zone-boundary point q = (1, 0, 0) ≡ (0, 1, 0) (in the Brillouin zone of Cmmm), moving the atoms mostly along c, with 100% of its kinetic energy on F (100% on F3), so the crystal is probably unstable at 0 K in this method.", "With the imaginary modes simply left out, phono3py gives 1.0 W/(m K) at 300 K, as a mean over directions, with principal values from 0.67 to 1.4. That is by relaxation times and tunnelling, and without four-phonon scattering. It may be far off, and counts as no value. In our test in DFT, five real crystals with modes of up to 110i cm⁻¹ came out at 0.3 to 1.9 times their measured conductivities.", "Its harmonic spectrum, by frozen waves, isn't settled, since in the runs for the forces the crystal didn't keep the energy or the gap with which it relaxed. So its stability isn't known, and the same may have spoilt the numbers here.", "The remaining notes are on the crystal's structure and ground state.", "The crystal's relaxation began in space group P2 with 10 atoms in the primitive cell, and ended within 0.03 Å of the higher symmetry of space group Cmmm.", "The crystal lies 44 meV per atom above another structure of this formula, one built by analogy with a form of KTm₂F₇, in space group C2/m.", "The magnetic order is undecided, since the lowest states are too close to rank with confidence."]}, "run_times": {"this_property": ["Drawing of randomly displaced supercells: 1 s on 4 vCPUs (AMD EPYC).", "r²SCAN single point, 132 runs (spin-polarised): from 18 s (30 atoms, 12 k-points) to 1.8 min (50 atoms, 32 k-points) on 16 vCPUs, summing to 96 min.", "PBEsol+U single point, 4 runs (10 atoms, spin-polarised): from 11 s (36 k-points, light settings) to 35 s (60 k-points) on 4 vCPUs (AMD EPYC), summing to 79 s.", "PBEsol+U single point (10 atoms, 60 k-points, spin-polarised): 29 s on 16 vCPUs (AMD EPYC).", "PBEsol+U search for the lowest filling of the orbitals, 2 runs (10 atoms, 24 k-points, spin-polarised, light settings): 9 s to 4.8 min each on 4 vCPUs (AMD EPYC).", "PBEsol+U relaxation (10 atoms, 60 k-points, spin-polarised, 6 steps): 2.1 min on 4 vCPUs (AMD EPYC).", "PBEsol+U relaxation (10 atoms, 240 k-points, spin-polarised, 2 steps): 56 s on 16 vCPUs (AMD EPYC).", "PBEsol+U single point with band energies, 2 runs (10 atoms, 240 k-points, spin-polarised): 16 s (bands at 31 k-points) and 35 s (bands at 119 k-points) on 16 vCPUs (AMD EPYC).", "PBEsol+U DFPT permittivity and Born charges with their ground state (10 atoms, 60 k-points, spin-polarised): 3.0 min on 16 vCPUs (AMD EPYC).", "phono3py, harmonic phonons, after a fit of force constants to given forces (10 atoms, 910 q-points): 1.8 min on 16 vCPUs (AMD EPYC).", "phono3py, phonon Boltzmann transport by relaxation times with three-phonon scattering, after a fit of force constants to given forces (10 atoms, 910 q-points): 3.5 min on 16 vCPUs (AMD EPYC).", "Together these used 29 vCPU-hours."]}}